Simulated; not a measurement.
{"formula": "Be2C", "space_group": "Fm-3m", "property": "the elastic constants, and the bulk, shear and Young's moduli", "method": {"name": "small strains, starting from the crystal as relaxed in PBE", "program": "our DFT code", "run_in": "PBE", "as_run": ["Our DFT code strained the relaxed crystal, in PBE."], "in_general": "The cell is strained slightly along each independent direction, its atoms are relaxed, and the elastic constants are read from the stresses, in the ground state's own method and magnetic order. The moduli are Hill's means for a dense polycrystal at 0 K. They say how a perfect crystal gives at first, and nothing of when it yields or breaks. Our DFT code, VASP or ABINIT gives the forces and stresses, and our own scripts fit the constants to them. Outside our DFT code they also relax the atoms, and they correct VASP's stress for its cutoff."}, "notes": ["Our DFT code strained the relaxed crystal, in PBE."], "values": {"bulk_modulus_in_GPa": 202, "shear_modulus_in_GPa": 230, "Young's_modulus_in_GPa": 501}, "structure": {"cell": {"a": 4.328}, "sites": [["Be", "8c", 0.25, 0.25, 0.25], ["C", "4a", 0, 0, 0]], "relaxed_in": "PBE", "starting_structure": "a measured one from the Crystallography Open Database"}, "notes_on_the_results": {"notes": ["Elastic constants in GPa (atoms relaxed under strains of about 1%): C₁₁ = 572, C₁₂ = 17.1, C₄₄ = 203.", "A polycrystal, by Hill's mean: bulk modulus 202 GPa, shear modulus 230 GPa, Young's modulus 501 GPa, Poisson's ratio 0.09."]}, "run_times": {"this_calculation": ["Our DFT code, PBE relaxation in a fixed cell for the elastic constants, 2 runs (3 atoms, 10×10×10 k-mesh, 3 steps): 1 s each on 4 vCPUs (AMD EPYC)."]}}